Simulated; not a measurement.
{"title": "InBr₃ leaving (*Br)(*P)InBr₂, on bare InP(110) (after 3 Br₂)", "sort": "desorption of a product", "process": "chemical etching, by neutral molecules or atoms in a vacuum, with no ions, light or solvent", "equation": "(*Br)(*P)InBr₂ → the surface without it + InBr₃(g)", "notation": "A star marks an atom that is bound to the rest of the solid, a dot a dangling bond, and (g) one molecule or atom in the gas.", "surface": "bare InP(110). The surface had already been through *In + *P + Br₂(g) → *In–Br + *P–Br. Then came *InBr + *P + Br₂(g) → *InBr–Br + *P–Br. Then came *InBr₂ + *P + Br₂(g) → *InBr₂–Br + *P–Br. Each earlier step gave the lowest such product that a search found, whatever its barrier. A freer search of one of those steps ended with another bond broken, and the search for this step didn't start from that form, whatever its energy.", "series": [{"series": "A surface atom desorbs with its end groups (the earlier steps: 3 × Br₂ on one cation; what leaves with it: Br₃)", "what_changes": "the surface and its site", "here": "bare InP(110); In"}, {"series": "A surface atom desorbs with its end groups (the surface: bare InP(110); the earlier steps: 3 × X₂ on one In; what leaves with it: X₃; the atom: In)", "what_changes": "the halogen X", "here": "Br"}], "method": {"slab": "The slab was cut from the bulk crystal, with 5 atomic layers and a bare, relaxed back. The lowest 2 are held. For this record DFT relaxed all but the 24 held atoms of the slab's 66 (In₃₀P₃₀Br₆), in a periodic cell of 12.49 by 11.77 Å at 90° (1.47 nm²) that is 25 Å high.", "dft": "Plane-wave PAW DFT, with a cutoff of 510 eV (around which the plane waves fade out), a 2×2 mesh of k-points shifted from Γ by 0.5 and 0.5 of a step, Gaussian smearing of 0.01 eV and a dipole correction. Each gas is one molecule in a box, at the same cutoff. Structures were converged on r²SCAN+rVV10's own forces, to 0.03 eV/Å unless a doubt says otherwise, by our optimiser, in which a learned potential only chooses the next point. Each energy is then a single point with a search for lower electronic states, magnetic ones included. The values in HSE06-D3(BJ), rev-vdW-DF2, RPBE and ωB97M-V are such single points on r²SCAN+rVV10's structures, and not those methods' own minima or saddles. RPBE has no dispersion term, so can put a state that dispersion binds, as it does a large adsorbed molecule, far too high.", "search": "Paths were searched with the potential PET-MAD (PET-MAD-S 1.6, learned from r²SCAN without spin), with D3(BJ) added. From 1 choice of reacting atoms it relaxed 96 poses with the bonds half made, tried to climb from 3 of them to saddles, and drove the bonds from 10 other starts, and found 8 paths, repeats included. One of the lowest paths was then tried in DFT. Each saddle has a negative curvature in DFT, and was followed down on both sides. A lower path, or another reaction altogether, may exist. Beside those counts, a second search from 23 new starts, with another learned potential, offered DFT no further path. The lowest product was also sought by a second search, from new starts.", "zero_point_terms": "They are harmonic, from the vibrations of 10 atoms at and around the reacting bonds, with all the others held.", "warnings": "The optimiser's points go through the program's interface for dynamics, which can warn of a trajectory's energy whenever the search jumps to an unrelated structure. A real change of electronic state at a given structure shows against its single point, and is then listed as a doubt."}, "known_errors": ["This sort of step hasn't been checked against measurements. Where 17 saddles from the same search were set against experiments, mostly for small molecules on silicon and metals, r²SCAN+rVV10's energy from the gas was off by 0.38 eV on average (70% of their mean size), and too low in 16.", "In a random 44 steps with a whole barrier, a harder search from another seed moved that by a mean 0.04 eV (3%), and lowered no highest saddle by over 0.05 eV, but in two it found only a barrier 0.3 or 0.5 eV (5 or 48%) higher. Of eight with a partial or stray path, it lowered one by 1.05 eV (75% of those barriers' mean). Of 11 with no barrier, it gave a saddle in one. ", "Energies are electronic ones, extrapolated to no smearing, with no zero-point, thermal or entropy terms and no spin–orbit coupling. They hold for this slab and coverage, and the slab's size wasn't varied for this case.", "A surface that earlier steps prepared may not be in its lowest form. "], "doubts": ["Some of these results are doubtful; see the notes after them."], "reacting_bonds": {"mechanism_searched": "The reacting In atom and its Br₃ are drawn away from every atom that holds them. They may rest on others before they desorb.", "site_and_mechanism": "directly", "bonds_to_break": ["In49–P59", "Br61–In53"]}, "outcome": "Two saddles were found on the path. The step's largest rise is from intermediate 1 to the products apart. The group first moves to another site (In49–P60 and In50–Br65 formed), so the saddles are those of that move, and not of its leaving.", "values": [{"quantity": "barrier, for a move to another site"}, {"quantity": "reverse barrier, for a move to another site"}, {"quantity": "largest rise", "definition": "Each method's own largest rise from one state to a later one, between the reactants and the products, among the states that it calculated. In r²SCAN+rVV10 it's from intermediate 1 to the products apart.", "eV": {"r²SCAN+rVV10": 2.27, "HSE06-D3(BJ)": 2.57, "rev-vdW-DF2": 1.99, "RPBE": 0.97, "ωB97M-V": 2.31}, "agreement": "The slab's 4 methods with dispersion span 0.58 eV, or 26% of r²SCAN+rVV10's value.", "zero_point_term_to_add_eV": {"r²SCAN+rVV10": -0.02}}, {"quantity": "reaction energy"}, {"quantity": "reaction energy before anything leaves, for a move to another site"}, {"quantity": "desorption energy of what leaves", "definition": "The energy of the products apart less that of the path's end. It includes the surface's relaxation afterwards, and no barrier to it was searched for.", "eV": {"r²SCAN+rVV10": 2.0, "HSE06-D3(BJ)": 2.28, "rev-vdW-DF2": 1.7, "RPBE": 0.7, "ωB97M-V": 2.05}, "agreement": "The slab's 4 methods with dispersion agree on the sign, and span 0.58 eV, or 29% of r²SCAN+rVV10's value. RPBE, without dispersion, has the same sign as r²SCAN+rVV10.", "zero_point_term_to_add_eV": {"r²SCAN+rVV10": -0.02}}], "notes": ["Where two minima follow each other on the path, the saddle between them wasn't located. They can differ in conformation or in bonding.", "A separate search over sites and conformers found no product of this equation alone that lies more than 0.05 eV below this path's.", "The first search's path had its top at +0.61 eV from the surface before the step in r²SCAN+rVV10, and a saddle at which none of the step's bonds was clearly changing. So the search was repeated from another seed. That gave a path whose saddles and end reach +0.61 eV, and whose reaction energy, with any further reactions, is +1.54 eV. It was less sound or not clearly better, so this record gives the first. The first's reaction energy is +1.54 eV."], "states": {"about": "All of these are r²SCAN+rVV10's, unless a key names another method. An atom's number is its place in the cell, and a bonded neighbour is any atom within about 1.3 times the sum of the covalent radii, which at a saddle can be a mere contact. Energies count from the surface before the step, with any arriving gas far away. An imaginary wavenumber is from DFT's curvature along a direction that the optimiser's model gave, so its size is a lower limit. A slab's gap and edges are those of the whole thin slab at its k-points, surface states and underside included, so they aren't the material's own. Those points omit Γ, so they can overstate even the slab's gap, and serve only to compare states. Where a molecule has no bound empty level, its LUMO is a state of its box. The dipole is the whole cell's, and is positive where its positive end is on top.", "in_order": [{"state": "the surface before the step", "is": "a minimum", "energy_eV": 0.0, "lengths_Å": {"In49–P59": 2.64, "Br61–In53": 2.7}, "bonded_neighbours_Å": {"In49": "Br63 2.47, Br65 2.48, Br61 2.68, P59 2.64", "In53": "P57 2.49, P47 2.54, P59 2.63, Br61 2.70", "P59": "Br64 2.29, In53 2.63, In49 2.64, In38 2.65", "Br61": "In49 2.68, In53 2.70"}, "bader_charges_e": {"In49": 1.35, "In53": 0.99, "P59": -0.35, "Br61": -0.53}, "gap_eV": {"r²SCAN+rVV10": 1.81, "HSE06-D3(BJ)": 2.25}, "band_edges_from_the_vacuum_eV": {"r²SCAN+rVV10": {"highest_filled": -6.44, "lowest_empty": -4.63}, "HSE06-D3(BJ)": {"highest_filled": -6.71, "lowest_empty": -4.46}}, "dipole_e_Å": -0.69}, {"state": "the path's start", "is": "a minimum", "energy_eV": 0.0, "lengths_Å": {"In49–P59": 2.65, "Br61–In53": 2.7}}, {"state": "saddle 1", "is": "a saddle", "energy_eV": 0.61, "lengths_Å": {"In49–P59": 3.67, "Br61–In53": 2.86}, "imaginary_wavenumber_per_cm": 20, "bonded_neighbours_Å": {"In49": "Br65 2.45, Br63 2.46, Br61 2.55, Br66 2.98", "In53": "P57 2.49, P47 2.55, P59 2.56, Br61 2.86", "P59": "Br64 2.32, In38 2.56, In53 2.56", "Br61": "In49 2.55, In53 2.86"}, "bader_charges_e": {"In49": 1.43, "In53": 0.94, "P59": -0.25, "Br61": -0.5}, "gap_eV": {"r²SCAN+rVV10": 1.42, "HSE06-D3(BJ)": 1.92}, "dipole_e_Å": -0.32, "other_bonds_since_the_reactants": "In49–Br66 formed"}, {"state": "intermediate 1", "is": "a minimum", "energy_eV": -0.73, "lengths_Å": {"In49–P59": 5.47, "Br61–In53": 2.73}, "bonded_neighbours_Å": {"In49": "Br63 2.47, Br65 2.52, Br61 2.65, P60 2.53", "In53": "P57 2.51, P47 2.58, P59 2.58, Br61 2.73", "P59": "Br64 2.35, In38 2.56, In53 2.58", "Br61": "In49 2.65, In53 2.73"}, "bader_charges_e": {"In49": 1.33, "In53": 0.98, "P59": -0.23, "Br61": -0.55}, "gap_eV": {"r²SCAN+rVV10": 1.85, "HSE06-D3(BJ)": 2.28}, "dipole_e_Å": -0.68, "other_bonds_since_the_reactants": "In49–P60 formed"}, {"state": "intermediate 2", "is": "a minimum", "energy_eV": -0.41, "lengths_Å": {"In49–P59": 5.28, "Br61–In53": 2.79}, "other_bonds_since_the_reactants": "In49–P60 and In50–Br65 formed"}, {"state": "saddle 2", "is": "a saddle", "energy_eV": -0.19, "lengths_Å": {"In49–P59": 5.59, "Br61–In53": 4.16}, "imaginary_wavenumber_per_cm": 27, "bonded_neighbours_Å": {"In49": "Br63 2.48, Br61 2.52, Br65 2.75, P60 2.51", "In53": "P57 2.48, P47 2.54, P59 2.55", "P59": "Br64 2.34, In53 2.55, In38 2.59", "Br61": "In49 2.52"}, "bader_charges_e": {"In49": 1.31, "In53": 0.88, "P59": -0.2, "Br61": -0.56}, "gap_eV": {"r²SCAN+rVV10": 1.85, "HSE06-D3(BJ)": 2.29}, "dipole_e_Å": -0.62, "other_bonds_since_the_reactants": "In49–P60 and In50–Br65 formed"}, {"state": "the path's end", "is": "a minimum", "lengths_Å": {"In49–P59": 6.02, "Br61–In53": 6.81}, "bonded_neighbours_Å": {"In49": "Br63 2.47, Br61 2.50, Br65 2.70, P60 2.52", "In53": "P57 2.48, P47 2.54, P59 2.54", "P59": "Br64 2.33, In53 2.54, In38 2.59", "Br61": "In49 2.50"}, "bader_charges_e": {"In49": 1.33, "In53": 0.85, "P59": -0.21, "Br61": -0.54}, "gap_eV": {"r²SCAN+rVV10": 1.89, "HSE06-D3(BJ)": 2.3}, "dipole_e_Å": -0.64, "other_bonds_since_the_reactants": "In49–P60 and In50–Br65 formed"}, {"state": "the surface after the step", "is": "a minimum", "bonded_neighbours_Å": {"In53": "P57 2.48, P47 2.53, P59 2.55", "P59": "Br64 2.34, In53 2.55, In38 2.59"}, "bader_charges_e": {"In53": 0.85, "P59": -0.21}, "gap_eV": {"r²SCAN+rVV10": 1.84, "HSE06-D3(BJ)": 2.26}, "band_edges_from_the_vacuum_eV": {"r²SCAN+rVV10": {"highest_filled": -5.81, "lowest_empty": -3.97}, "HSE06-D3(BJ)": {"highest_filled": -6.06, "lowest_empty": -3.8}}, "dipole_e_Å": -0.16}, {"state": "the leaving gas", "is": "a molecule of InBr₃", "bonded_neighbours_Å": {"In49": "Br61 2.44, Br65 2.44, Br63 2.44", "Br61": "In49 2.44"}, "bader_charges_e": {"In49": 1.41, "Br61": -0.47}, "homo_lumo_gap_eV": {"r²SCAN+rVV10": 4.13, "HSE06-D3(BJ)": 4.93}}]}, "structures": {"about": "Positions in Å of the reacting groups and the atoms that hold them, with the vacuum along +z. The minima and saddles are r²SCAN+rVV10's. The slab is periodic in its plane, so two bonded atoms may be printed a cell apart.", "the path's start": "In38 2.14 3.04 12.44; P47 -0.03 -1.45 12.56; In49 2.54 0.62 17.01; In50 4.17 -5.43 14.20; In53 -0.20 0.28 14.43; P57 -2.14 1.77 14.84; P59 1.82 1.91 14.82; P60 2.05 -4.26 14.82; Br61 0.46 -1.04 16.69; Br63 2.18 2.06 18.99; Br64 0.79 3.63 15.94; Br65 4.48 -0.90 17.32; Br66 4.16 -0.13 13.87", "saddle 1": "In38 2.08 2.99 12.45; P47 -0.01 -1.44 12.55; In49 2.97 -0.96 16.87; In50 4.19 -5.47 14.17; In53 -0.03 0.42 14.30; P57 -2.06 1.78 14.83; P59 2.01 1.89 14.76; P60 2.06 -4.28 14.78; Br61 0.45 -1.25 16.57; Br63 3.77 1.09 17.94; Br64 1.00 3.63 15.91; Br65 4.14 -2.98 17.63; Br66 4.06 -0.36 14.16", "saddle 2": "In38 2.09 2.94 12.53; P47 -0.04 -1.42 12.56; In49 2.51 -3.41 16.58; In50 4.34 -5.68 14.45; In53 -0.06 0.45 14.27; P57 -2.10 1.75 14.83; P59 1.96 1.89 14.89; P60 2.11 -4.46 14.33; Br61 0.31 -2.40 17.27; Br63 4.32 -1.93 17.37; Br64 0.79 3.64 15.93; Br65 3.63 -5.86 17.15; Br66 4.08 -0.24 14.04", "the path's end": "In38 2.08 2.95 12.52; P47 -0.04 -1.43 12.56; In49 2.30 -4.23 16.91; In50 4.36 -5.72 14.37; In53 -0.07 0.51 14.19; P57 -2.11 1.77 14.81; P59 1.95 1.89 14.88; P60 2.08 -4.53 14.42; Br61 0.22 -5.17 17.93; Br63 3.31 -2.20 17.86; Br64 0.80 3.61 15.94; Br65 3.99 -6.34 17.00; Br66 4.17 -0.28 14.11"}, "notes_on_the_results": {"doubts": ["At saddle 1 none of the step's own bonds is clearly forming or breaking: each is either well beyond a bond's length or little changed by the unstable mode, in which Br65 moves most. So it's either a very loose saddle or that of another motion on the way, such as a group's turning. Values that rest on it are this path's, and a better path may lie lower."]}, "run_times": ["search for the lowest product with the learned potential PET-MAD and D3(BJ), 6 runs (62 to 66 atoms): 50 to 173 s each on 16 vCPUs (AMD EPYC, Intel Xeon).", "r²SCAN+rVV10 relaxation, with the learned potential PET-MAD choosing the steps, 14 runs (60 to 66 atoms): 28 to 105 s each on 16 vCPUs (AMD EPYC, Intel Xeon, Intel Xeon 6975P-C).", "r²SCAN+rVV10 single point, with a search for lower electronic states, 27 runs (60 to 66 atoms): 65 to 335 s each on 16 vCPUs (AMD EPYC, AMD EPYC 9755, Intel Xeon, Intel Xeon 6975P-C, Intel Xeon Platinum 8488C).", "r²SCAN+rVV10 relaxation of a molecule in the DFT code, with the learned potential PET-MAD choosing the steps, 4 runs (2 to 4 atoms): 9 to 29 s each on 8 vCPUs (AMD EPYC, AMD EPYC 9755).", "r²SCAN+rVV10 single point of a molecule in the DFT code, with a search for lower electronic states, 4 runs (2 to 4 atoms): 12 to 34 s each on 8 vCPUs (AMD EPYC, AMD EPYC 9755, Intel Xeon).", "relaxations with the learned potential PET-MAD and D3(BJ) (66 atoms): 70 s on 8 vCPUs (AMD EPYC).", "search for the step's paths with the learned potential PET-MAD and D3(BJ), 2 runs (66 atoms): 1,424 to 1,650 s each on 16 vCPUs (AMD EPYC, Intel Xeon).", "starts for a second search with the learned potential PET-MAD and D3(BJ), 2 runs (66 atoms): 83 to 96 s each on 8 vCPUs (AMD EPYC, Intel Xeon).", "searches for saddles and their ends with a learned potential, and not DFT, 2 runs (66 atoms): 22 to 27 s each on one shared H100.", "r²SCAN+rVV10 search for saddles and their ends in the DFT code, with the learned potential PET-MAD choosing the steps, 2 runs (66 atoms): 761 to 778 s each on 16 vCPUs (AMD EPYC).", "first guesses at the step's saddles with the learned potential PET-MAD and D3(BJ) (66 atoms): 80 s on 16 vCPUs (Intel Xeon).", "relaxations with a learned potential, and not DFT (62 atoms): 3 s on one shared H100.", "checks of the proposed structures with the learned potential PET-MAD and D3(BJ) (66 atoms): 38 s on 8 vCPUs (AMD EPYC).", "rev-vdW-DF2 single point of a molecule in the DFT code, with a search for lower electronic states (4 atoms): 16 s on 8 vCPUs (AMD EPYC).", "RPBE single point of a molecule in the DFT code, with a search for lower electronic states (4 atoms): 8 s on 8 vCPUs (AMD EPYC 9755).", "HSE06-D3(BJ) single point of a molecule in the DFT code, with a search for lower electronic states (4 atoms): 17 s on 8 vCPUs (AMD EPYC 9755).", "ωB97M-V single point of a molecule in the DFT code, with a search for lower electronic states (4 atoms): 40 s on 8 vCPUs (AMD EPYC).", "rev-vdW-DF2 single point, with a search for lower electronic states (66 atoms): 90 s on 16 vCPUs (AMD EPYC).", "RPBE single point, with a search for lower electronic states (66 atoms): 68 s on 16 vCPUs (Intel Xeon 6975P-C).", "HSE06-D3(BJ) single point, with a search for lower electronic states (66 atoms): 20 s on one H100.", "ωB97M-V single point, with a search for lower electronic states (66 atoms): 53 s on one H100.", "rev-vdW-DF2 single points on 5 structures in the DFT code, with a search for lower electronic states, 2 runs (66 atoms): 296 to 423 s each on 16 vCPUs (AMD EPYC, Intel Xeon 6975P-C).", "RPBE single points on 5 structures in the DFT code, with a search for lower electronic states, 2 runs (66 atoms): 217 to 393 s each on 16 vCPUs (AMD EPYC, Intel Xeon).", "HSE06-D3(BJ) single points on 5 structures in the DFT code, with a search for lower electronic states, 2 runs (66 atoms): 83 to 131 s each on one H100.", "ωB97M-V single points on 5 structures in the DFT code, with a search for lower electronic states, 2 runs (66 atoms): 253 to 277 s each on one H100.", "r²SCAN+rVV10 force constants by finite differences in the DFT code, 10 runs (62 to 66 atoms): 506 to 1,247 s each on 16 vCPUs (AMD EPYC, AMD EPYC 9755, Intel Xeon).", "r²SCAN+rVV10 force constants by finite differences in the DFT code (4 atoms): 55 s on 8 vCPUs (AMD EPYC)."]}